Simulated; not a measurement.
{"formula": "YPtSi3", "space_group": "I4mm", "property": "plasma frequency and Fermi velocity", "method": {"name": "r²SCAN", "program": "The DFT code and BoltzTraP2 26.3.1", "known_error": "In our tests on 28 metals, its plasma frequencies missed the measured ones by 13% in the median and were mostly too high, most of all in the magnets Fe and FeSn, at 1.7 and 2.6 times the measured."}, "notes": ["BoltzTraP2 interpolated the bands from 556 irreducible k-points. The sums over the Fermi surface are at 300 K, without spin–orbit coupling. The plasma frequency is Drude's, unscreened. All electrons are taken to have one mean free path λ, which isn't calculated. Correlations that make electrons heavier are left out."], "caution": "The crystal's structure or ground state is in some doubt; see the notes after the results.", "values": {"plasma_frequency_eV": 5.01, "rms_fermi_velocity_1e5_m_per_s": 7.56, "resistivity_times_mean_free_path_1e-16_ohm_m2": 15.9, "lowest_plasma_frequency_eV": 3.59, "highest_plasma_frequency_eV": 5.58, "resistivity_times_mean_free_path_along_best_axis_1e-16_ohm_m2": 13.5, "resistivity_times_mean_free_path_along_worst_axis_1e-16_ohm_m2": 24.6}, "structure": {"cell": {"a": 4.251, "c": 9.562}, "sites": [["Y", "2a", 0, 0, 0], ["Pt", "2a", 0, 0, 0.3538], ["Si", "2a", 0, 0, 0.6001], ["Si", "4b", 0, 0.5, 0.2361]], "relaxed_in": "r²SCAN", "starting_structure": "a calculated one from the Alexandria database"}, "ground_state": {"method": "r²SCAN", "program": "dft", "energy_above_hull_meV_per_atom": 75, "magnetic_order": "none"}, "notes_on_the_results": {"notes": ["The plasma frequency is 5.58 eV in the ab plane and 3.59 along c, with a root mean square of 5.01. On their own k-mesh, these sums have 0.29 states per eV and atom at the Fermi level.", "The resistivity times λ is 13.5 × 10⁻¹⁶ Ω m² in the ab plane and 24.6 along c, with a harmonic mean of 15.9.", "The remaining notes are on the crystal's structure and ground state.", "Another structure of this formula, one built by analogy in space group Cmmm, lies 36 meV per atom below the crystal."]}, "run_times": {"this_property": ["r²SCAN single point with band energies, 4 runs (5 atoms, 512 k-points): from 15 s (bands at 89 k-points) to 38 s (bands at 320 k-points) on 4 vCPUs (Intel Xeon), summing to 98 s.", "r²SCAN single point with band energies (5 atoms, 512 k-points, bands at 556 k-points): 9 s on 16 vCPUs (AMD EPYC).", "BoltzTraP2, band interpolation and Boltzmann transport, 3 runs (5 atoms, 3 bands): from 9 s (89 irreducible k-points) to 10 s (264 irreducible k-points) on 4 vCPUs (AMD EPYC), summing to 28 s.", "Together these used 11 vCPU-minutes."]}}